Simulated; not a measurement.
{"formula": "La5CS4", "space_group": "I4/m", "property": "orbital make-up of the electronic states", "method": {"name": "r²SCAN, with Löwdin's projections of the states", "program": "our DFT code", "known_error": "In our tests on 61 crystals, our DFT code and VASP agreed within 0.05 eV on a centre and 1 point on a share nine times in ten, but another choice of orbitals often changes a share by 10 to 60% of itself, and typically moves a centre by 0.1 eV, or by 0.3 for an early metal's d and 0.7 for a metal's p."}, "notes": ["Our DFT code projects the states on free atoms' orbitals, made orthogonal by Löwdin's method, and our own script averages over energy, so counts and shares are approximate.", "A shell's centre is the mean energy of the middle 80% of its filled states, over all its element's atoms, and its marks are the means around their 10% and 90% points. Its count includes its share of the bonds, so a formally empty shell has one too.", "Energies are from the Fermi level, and states are counted down to −12 eV, or −17 for La 5d, C 2p and S 3p. A shell may have gaps between its marks, so its centre is a mean and needn't be a level. Weight in a distant band can pull a mark far out, and the centre too.", "Densities of states are of both spins, and are converged to about 5%, except beside narrow peaks and in dips. Those at the Fermi level are averaged over about 0.1 eV, so beside a steep edge they take in its tail.", "The rest of the states lies in shells that aren't named, such as most elements' outer s, or in no orbital, as between the atoms. Most metals' empty p shells aren't projected on, so their neighbours' counts and shares take in part of that weight.", "The d shell of La is wide enough to take in part of the neighbours' states, so its weight in the filled states and at the Fermi level can be too high.", "The f shell of La is empty in the free atom, so its count is mixed in from other states, and its weight in the filled states and at the Fermi level depends much on the projection."], "values": {"filled_shells": {"La 5d": {"electrons_per_atom": 2.0, "centre_eV": null, "lower_mark_eV": null, "upper_mark_eV": -0.4}, "La 4f": {"electrons_per_atom": 0.2, "centre_eV": -2.51, "lower_mark_eV": -4.8, "upper_mark_eV": -0.2}, "C 2p": {"electrons_per_atom": 3.2, "centre_eV": -1.62, "lower_mark_eV": -2.1, "upper_mark_eV": -1.3}, "S 3p": {"electrons_per_atom": 4.5, "centre_eV": -4.47, "lower_mark_eV": -5.3, "upper_mark_eV": -3.8}}, "states_at_the_fermi_level_per_eV_per_atom": 0.42, "mean_states_per_eV_per_atom_in_ranges_from_the_fermi_level": {"−1.5 to 0 eV": 0.3, "−0.3 to 0 eV": 0.37, "0 to 0.3 eV": 0.46, "0 to 1.5 eV": 0.68}, "shares_at_the_fermi_level_percent": {"La 5d": 73, "La 4f": 14, "S 3p": 5, "C 2p": 3, "the rest": 5}, "states_at_the_fermi_level_per_eV_per_atom_of_its_element": {"La 5d": 0.61, "La 4f": 0.12, "C 2p": 0.12, "S 3p": 0.052}}, "structure": {"cell": {"a": 9.216, "c": 5.847}, "sites": [["La", "2a", 0, 0, 0], ["La", "8h", 0.2231, 0.4076, 0], ["C", "2b", 0, 0, 0.5], ["S", "8h", 0.0951, 0.6985, 0]], "relaxed_in": "r²SCAN", "starting_structure": "a calculated one from the Alexandria database"}, "ground_state": {"method": "r²SCAN", "program": "our DFT code", "energy_above_hull_meV_per_atom": 15, "magnetic_order": "none"}, "notes_on_the_results": {"notes": ["Part of La 5d lies far down, among the s bands, which pull its lower mark down to −9.4 eV, and can pull its centre too, which comes out at −3.24 eV, so neither is given as a value.", "Within 1.5 eV of the Fermi level the density of states, per eV and atom and averaged over about 0.1 eV, is highest (1.21) at the lower end of that range. Within 1.5 eV of the Fermi level it is lowest (0.11) at −1.15 eV."]}, "run_times": {"this_property": ["Our DFT code, r²SCAN single point with density of states (10 atoms, 7×7×7 k-mesh, 13×13×13 k-mesh for the density of states): 26 s on 16 vCPUs (AMD EPYC)."]}}